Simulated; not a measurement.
{"formula": "KMgPO4·H2O", "space_group": "Pmn2_1", "property": "electronic permittivity and Born charges", "method": {"name": "HSE06 perturbation theory, with the ions held, on the structure from r²SCAN", "program": "dft", "known_error": "In our tests of HSE06 on 19 crystals without moments, the electronic permittivity was typically 2% from the measured one, and at worst 35% too low, but no tested crystal was molecular or hydrogen-bonded."}, "notes": ["The indices and the reflectance, at normal incidence, hold well below the gap and above the vibrations, and the polarisability is by Clausius and Mossotti's relation. A single permittivity is a mean over directions, and the single index and the reflectance follow from the mean electronic permittivity. The principal indices are listed lowest first, and the birefringence is their spread.", "Tensors have x along a and y in the plane of a and b, and a Born tensor is that of the atom at its site's listed position, with a row for each direction of the field. An element's sites are numbered in the structure's order.", "The structure's stability wasn't tested in HSE06.", "The remaining notes are on the crystal's structure and ground state.", "The gap in r²SCAN is typically 20 to 30% too narrow, by our tests."], "caution": "The crystal's structure or ground state is in some doubt; see the notes after the results.", "values": {"electronic_permittivity": 2.39, "refractive_index": 1.55, "principal_refractive_indices": [1.529, 1.549, 1.558], "birefringence": 0.029, "reflectance_below_the_gap": 0.046, "electronic_polarisability_Å3_per_formula_unit": 8.23, "electronic_permittivity_tensor": [[2.4, 0, 0], [0, 2.34, 0], [0, 0, 2.43]], "born_charges_e": [{"site": "K", "mean": 1.2, "tensor": [[1.14, 0, 0], [0, 1.29, 0.02], [0, 0.05, 1.17]]}, {"site": "Mg", "mean": 2.07, "tensor": [[2.1, 0, 0], [0, 1.98, 0.12], [0, -0.09, 2.15]]}, {"site": "H", "mean": 0.59, "tensor": [[0.72, 0.06, 0.16], [0.05, 0.39, 0.03], [0.08, 0.06, 0.65]]}, {"site": "P", "mean": 3.22, "tensor": [[3.12, 0, 0], [0, 3.22, -0.01], [0, 0.11, 3.34]]}, {"site": "O1", "mean": -1.09, "tensor": [[-1.24, 0, 0], [0, -0.99, 0.06], [0, 0.05, -1.04]]}, {"site": "O2", "mean": -1.64, "tensor": [[-1.28, 0, 0], [0, -1.3, 0.27], [0, 0.34, -2.36]]}, {"site": "O3", "mean": -1.55, "tensor": [[-1.22, 0, 0], [0, -2.13, 0.19], [0, 0.13, -1.3]]}, {"site": "O4", "mean": -1.7, "tensor": [[-2.03, 0.41, 0.31], [0.35, -1.43, -0.18], [0.27, -0.23, -1.63]]}]}, "structure": {"cell": {"a": 5.575, "b": 8.227, "c": 4.753}, "sites": [["K", "2a", 0, 0.0414, 0], ["Mg", "2a", 0, 0.4831, 0.1261], ["H", "4b", 0.1394, 0.3017, 0.5499], ["P", "2a", 0, 0.7105, 0.5575], ["O", "2a", 0, 0.2887, 0.4278], ["O", "2a", 0, 0.6798, 0.8748], ["O", "2a", 0, 0.8915, 0.4952], ["O", "4b", 0.2204, 0.6239, 0.4174]], "relaxed_in": "r²SCAN", "starting_structure": "a measured one from the Crystallography Open Database"}, "ground_state": {"method": "r²SCAN", "program": "dft", "energy_above_hull_meV_per_atom": 0, "magnetic_order": "none"}, "notes_on_the_results": {"notes": ["The remaining notes are on the crystal's structure and ground state.", "In a separate calculation of its elastic constants at 0 K, a strain lowered the structure's energy, so it came out mechanically unstable. These values are for it undistorted."]}, "run_times": {"this_property": ["HSE06 single point (20 atoms, 18 k-points): 13 s on 16 vCPUs (AMD EPYC).", "HSE06 DFPT permittivity and Born charges with their ground state (20 atoms, 18 k-points, further k-points of its own for the field's response): 52 s on 16 vCPUs (AMD EPYC).", "Together these used 17 vCPU-minutes."]}}